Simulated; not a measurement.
{"formula": "K2Mn3(SO4)3(OH)2·2H2O", "space_group": "Cmc2_1", "property": "piezoelectric response", "method": {"name": "r²SCAN+U (U = 1.7 eV on Mn), from the Berry phases and stresses of strained cells, the Born charges and the vibrations at Γ, at 0 K", "program": "dft", "known_error": "In our tests of r²SCAN on three crystals like wurtzite, d₃₃ was 2 to 20% from the measured one, and a soft crystal's coefficients, or those whose electrons' and atoms' parts largely cancel, can be much further off; none of those tests was on a magnet."}, "notes": ["The remaining notes are on the crystal's structure and ground state.", "In our tests on oxides of divalent Mn or Ni, the gap in r²SCAN with a U was mostly too narrow, by up to 1.8 eV.", "r²SCAN+U can choose the wrong magnetic order, or give one to a crystal that really has none."], "caution": "The crystal's structure or ground state is in some doubt; see the notes after the results.", "values": {"largest_longitudinal_e_C_per_m2": null, "largest_longitudinal_d_pC_per_N": null, "largest_shear_d_pC_per_N": null, "size_of_hydrostatic_d_pC_per_N": null, "largest_longitudinal_g_mV_m_per_N": null, "largest_thickness_coupling_k2_percent": null, "largest_shear_thickness_coupling_k2_percent": null, "largest_clamped_film_e31f_C_per_m2": null, "largest_harvesting_figure_GPa": null, "e_C_per_m2": null, "d_pC_per_N": null}, "structure": {"cell": {"a": 18.069, "b": 7.731, "c": 9.936}, "sites": [["K", "8b", 0.1924, 0.0452, 0], ["Mn", "4a", 0, 0.1949, 0.2662], ["Mn", "8b", 0.0888, 0.4643, 0.5504], ["H", "4a", 0, 0.1956, 0.5185], ["H", "4a", 0, 0.4748, 0.7653], ["H", "8b", 0.091, 0.1708, 0.7104], ["H", "8b", 0.17, 0.2538, 0.7166], ["S", "4a", 0, 0.1839, 0.9391], ["S", "8b", 0.1786, 0.3002, 0.276], ["O", "4a", 0, 0.0651, 0.056], ["O", "4a", 0, 0.0835, 0.8109], ["O", "4a", 0, 0.3023, 0.4672], ["O", "4a", 0, 0.4528, 0.1861], ["O", "8b", 0.0672, 0.2928, 0.9404], ["O", "8b", 0.1217, 0.1609, 0.2683], ["O", "8b", 0.1281, 0.2289, 0.6558], ["O", "8b", 0.1605, 0.4224, 0.385], ["O", "8b", 0.1818, 0.3922, 0.1446], ["O", "8b", 0.2508, 0.2199, 0.3051]], "relaxed_in": "r²SCAN+U (U = 1.7 eV on Mn)", "starting_structure": "a calculated one from the Materials Project"}, "ground_state": {"method": "r²SCAN+U", "program": "dft", "energy_above_hull_meV_per_atom": 0, "magnetic_order": "ferrimagnetic", "kind_of_order_is_decided_in_this_method": false}, "notes_on_the_results": {"notes": ["No reliable coefficients were found. The lowest vibration at Γ has a frequency of 26i cm⁻¹, which is within its error of zero, so the calculation can't tell whether the crystal would distort. That vibration's kinetic energy is 85% O.", "The remaining notes are on the crystal's structure and ground state.", "The magnetic order is undecided, since the lowest states are too close to rank with confidence.", "The gap depends on the order: in r²SCAN+U and on the same k-points, another state, with opposed spins and no net moment, has a gap that is 0.05 eV wider."]}, "run_times": {"this_property": ["r²SCAN+U finite-difference Γ-point phonons with their ground state (60 atoms, 3×3×3 k-mesh, spin-polarised): 58 min on 16 vCPUs (Intel Xeon).", "r²SCAN+U single point with Berry-phase polarisation, 99 runs (60 atoms, 3×3×3 k-mesh, spin-polarised): 17 s to 2.9 min each on 16 vCPUs, summing to 97 min.", "HSE06 single point (60 atoms, 6 k-points, spin-polarised): 96 s on 16 vCPUs (Intel Xeon).", "HSE06 DFPT permittivity and Born charges with their ground state (60 atoms, 6 k-points, further k-points of its own for the field's response, spin-polarised): 16 min on 32 vCPUs (Intel Xeon).", "Together these used 50 vCPU-hours."]}}